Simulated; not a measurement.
{"formula": "BaNiCuGe2", "space_group": "I-4m2", "property": "orbital make-up of the electronic states", "method": {"name": "r²SCAN, with Löwdin's projections of the states", "program": "our DFT code", "known_error": "In our tests on 61 crystals, our DFT code and VASP agreed within 0.05 eV on a centre and 1 point on a share nine times in ten, but another choice of orbitals often changes a share by 10 to 60% of itself, and typically moves a centre by 0.1 eV, or by 0.3 for an early metal's d and 0.7 for a metal's p."}, "notes": ["Our DFT code projects the states on free atoms' orbitals, made orthogonal by Löwdin's method, and our own script averages over energy, so counts and shares are approximate.", "A shell's centre is the mean energy of the middle 80% of its filled states, over all its element's atoms, and its marks are the means around their 10% and 90% points. Its count includes its share of the bonds, so a formally empty shell has one too.", "Energies are from the Fermi level, and states are counted down to −12 eV, or −17 for Ba 5p, Ge 4s and Ge 4p. A shell may have gaps between its marks, so its centre is a mean and needn't be a level. Weight in a distant band can pull a mark far out, and the centre too.", "Densities of states are of both spins, and are converged to about 5%, except beside narrow peaks and in dips. Those at the Fermi level are averaged over about 0.1 eV, so beside a steep edge they take in its tail.", "The rest of the states lies in shells that aren't named, such as most elements' outer s, or in no orbital, as between the atoms. Most metals' empty p shells aren't projected on, so their neighbours' counts and shares take in part of that weight.", "The empty d shell of Ba is projected on for the shares, and not for the counts.", "The d shell of Ba is wide enough to take in part of the neighbours' states, so its weight at the Fermi level can be too high.", "These states are calculated without spin–orbit coupling, which would split Ba 5p."], "structure": {"cell": {"a": 4.223, "c": 11.564}, "sites": [["Ba", "2a", 0, 0, 0], ["Ni", "2c", 0, 0.5, 0.25], ["Cu", "2d", 0, 0.5, 0.75], ["Ge", "4e", 0, 0, 0.345]], "relaxed_in": "r²SCAN", "starting_structure": "a calculated one from the Alexandria database"}, "values": {"filled_shells": {"Ba 5p": {"electrons_per_atom": 6.0, "centre_eV": -13.57, "lower_mark_eV": -13.9, "upper_mark_eV": -12.8}, "Ni 3d": {"electrons_per_atom": 8.9, "centre_eV": -1.92, "lower_mark_eV": -3.0, "upper_mark_eV": -0.8}, "Cu 3d": {"electrons_per_atom": 9.7, "centre_eV": -3.62, "lower_mark_eV": -4.4, "upper_mark_eV": -2.4}, "Ge 4s": {"electrons_per_atom": 1.7, "centre_eV": -8.64, "lower_mark_eV": -10.0, "upper_mark_eV": -3.9}, "Ge 4p": {"electrons_per_atom": 3.4, "centre_eV": -2.77, "lower_mark_eV": -5.4, "upper_mark_eV": -0.5}}, "states_at_the_fermi_level_per_eV_per_atom": 0.56, "mean_states_per_eV_per_atom_in_ranges_from_the_fermi_level": {"−1.5 to 0 eV": 0.68, "−0.3 to 0 eV": 0.57, "0 to 0.3 eV": 0.53, "0 to 1.5 eV": 0.45}, "shares_at_the_fermi_level_percent": {"Ge 4p": 40, "Ni 3d": 24, "Ba 5d": 19, "Cu 3d": 6, "Ge 4s": 3, "the rest": 7}, "states_at_the_fermi_level_per_eV_per_atom_of_its_element": {"Ba 5d": 0.54, "Ni 3d": 0.68, "Cu 3d": 0.17, "Ge 4s": 0.044, "Ge 4p": 0.57}}, "ground_state": {"method": "r²SCAN", "program": "our DFT code", "energy_above_hull_meV_per_atom": 62, "magnetic_order": "none"}, "notes_on_the_results": {"notes": ["Within 1.5 eV of the Fermi level the density of states, per eV and atom and averaged over about 0.1 eV, is highest (1.14) at −1.20 eV. It stays above half of that from −1.38 to −0.73 eV. Within 1.5 eV of the Fermi level it is lowest (0.37) at the upper end of that range."]}, "run_times": {"this_property": ["Our DFT code, r²SCAN single point with density of states, 2 runs (5 atoms, 9×9×9 k-mesh, 17×17×17 k-mesh for the density of states): 20 to 25 s each on 16 vCPUs (AMD EPYC).", "Of these, the runs added for the analysis of the shells (methods run: r²SCAN) used 5.3 vCPU-minutes.", "Of these, the runs added for the analysis of the Fermi level (methods run: r²SCAN) used 6.7 vCPU-minutes.", "A calculation may also rest on runs that weren't added for it."]}}